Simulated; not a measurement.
{"formula": "MgMnB2O5", "space_group": "P-1", "property": "band gap", "method": {"name": "HSE06, without phonons or spin–orbit coupling", "program": "dft", "known_error": "We have no test on such salts of divalent manganese, and in our tests on ten ionic halides without moments, to which it gave 4 to 6 eV, HSE06 was 1.1 to 2.6 eV narrower than the measured band gap."}, "notes": ["Whether the gap is direct is judged in the zone of the magnetic cell, which is twice as large as the crystal's primitive cell and folds its bands.", "Excitations within a partly filled d shell can absorb light far below this gap.", "The remaining notes are on the crystal's structure and ground state.", "r²SCAN+U can choose the wrong magnetic order, or give one to a crystal that really has none."], "structure": {"cell": {"a": 3.18, "b": 6.181, "c": 9.411, "alpha": 104.24, "beta": 89.98, "gamma": 92.13}, "sites": [["Mg", "2i", 0.2316, 0.3699, 0.0987], ["Mn", "2i", 0.2527, 0.7826, 0.6375], ["B", "2i", 0.3168, 0.3196, 0.6536], ["B", "2i", 0.3256, 0.8793, 0.165], ["O", "2i", 0.2117, 0.0905, 0.174], ["O", "2i", 0.2432, 0.2822, 0.5085], ["O", "2i", 0.2644, 0.52, 0.7512], ["O", "2i", 0.2645, 0.6953, 0.0519], ["O", "2i", 0.4681, 0.1407, 0.7044]], "relaxed_in": "r²SCAN+U (U = 1.7 eV on Mn)", "starting_structure": "a calculated one from the Materials Project"}, "values": {"band_gap_eV": 5.1, "gap_type": "indirect, but nearly direct", "least_direct_gap_eV": 5.11, "sizes_of_the_largest_moments_within_atomic_spheres_μB": {"Mn": 4.16}}, "ground_state": {"method": "r²SCAN+U", "program": "dft", "energy_above_hull_meV_per_atom": 0, "band_gap_eV": 4.1, "magnetic_order": "antiferromagnetic"}, "run_times": {"this_property": ["HSE06 single point with band energies (36 atoms, 18 k-points, bands at 7 k-points, spin-polarised): 53 s on 16 vCPUs (AMD EPYC)."]}}